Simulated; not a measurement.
{"formula": "CaZr(AsO4)2", "space_group": "I-4m2", "property": "Raman spectrum", "method": {"name": "harmonic modes at Γ, from force constants, Born charges and Raman tensors by perturbation theory in r²SCAN, with Placzek's formula for a powder's areas at 532 nm and 300 K, off resonance", "program": "The DFT code, with our own scripts for the modes, their symmetries and their areas", "known_error": "In our tests on 40 insulators, half of 110 measured Raman lines were met within 1.4%, and nine in ten within 7%; the line of largest area was the one that is measured strongest in 8 of 10 crystals (whose spectra we took from memory), and no efficiency was set against a measured one."}, "notes": ["Strongest means of largest area. Widths aren't calculated, and a narrow line may stand taller.", "Only a few kinds of bond are examined in naming a mode's motion, so it may also stretch others.", "Stability away from Γ wasn't calculated.", "The remaining notes are on the crystal's structure and ground state.", "The gap in r²SCAN is typically 20 to 30% too narrow, by our tests."], "structure": {"cell": {"a": 6.945, "c": 6.153}, "sites": [["Ca", "2a", 0, 0, 0], ["Zr", "2c", 0, 0.5, 0.25], ["As", "2b", 0, 0, 0.5], ["As", "2d", 0, 0.5, 0.75], ["O", "8i", 0.1916, 0, 0.6693], ["O", "8i", 0.3234, 0, 0.0622]], "relaxed_in": "r²SCAN", "starting_structure": "a calculated one, made by putting other elements into a structure from the Materials Project or the Crystallography Open Database and relaxing it with the learned potential PET-OMat"}, "values": {"lines_allowed_by_symmetry": 22, "strongest_line_cm-1": 896, "strongest_line_percent_of_area": 33, "strongest_line_efficiency_1e-9_per_cm_per_sr": 180, "total_efficiency_1e-9_per_cm_per_sr": 550, "lines": [{"frequency_cm-1": 136, "symmetry": "E", "area_percent_of_strongest": "<1", "kinetic_energy_and_motion": "As 48%, O 42%; shifts AsO₄ groups"}, {"frequency_cm-1": 182, "symmetry": "E", "area_percent_of_strongest": 11, "kinetic_energy_and_motion": "O 58%, Zr 23%"}, {"frequency_cm-1": 190, "symmetry": "B2", "area_percent_of_strongest": 5, "kinetic_energy_and_motion": "Zr 32%, As 30%, Ca 26%"}, {"frequency_cm-1": 216, "symmetry": "E", "area_percent_of_strongest": 19, "kinetic_energy_and_motion": "Zr 41%, O 38%"}, {"frequency_cm-1": 217, "symmetry": "B1", "area_percent_of_strongest": 6, "kinetic_energy_and_motion": "O 100%; bends AsO₄ groups"}, {"frequency_cm-1": 257, "symmetry": "B2", "area_percent_of_strongest": 1, "kinetic_energy_and_motion": "Zr 39%, O 38%, As 23%; stretches Zr–O"}, {"frequency_cm-1": 293, "symmetry": "E", "area_percent_of_strongest": 13, "kinetic_energy_and_motion": "Ca 43%, O 37%, As 16%"}, {"frequency_cm-1": 317, "symmetry": "E", "area_percent_of_strongest": "<1", "kinetic_energy_and_motion": "O 66%, As 31%; bends AsO₄ groups"}, {"frequency_cm-1": 317, "symmetry": "B2", "area_percent_of_strongest": "<1", "kinetic_energy_and_motion": "Ca 62%, O 21%, As 16%"}, {"frequency_cm-1": 342, "symmetry": "E", "area_percent_of_strongest": "<1", "kinetic_energy_and_motion": "O 79%, Ca 20%; turns AsO₄ groups"}, {"frequency_cm-1": 350, "symmetry": "B1", "area_percent_of_strongest": "<1", "kinetic_energy_and_motion": "O 100%; bends AsO₄ groups"}, {"frequency_cm-1": 388, "symmetry": "A1", "area_percent_of_strongest": 32, "kinetic_energy_and_motion": "O 100%; bends AsO₄ groups"}, {"frequency_cm-1": 438, "symmetry": "E", "area_percent_of_strongest": 6, "kinetic_energy_and_motion": "O 84%; bends AsO₄ groups"}, {"frequency_cm-1": 439, "symmetry": "B2", "area_percent_of_strongest": "<1", "kinetic_energy_and_motion": "O 58%, As 36%; bends AsO₄ groups"}, {"frequency_cm-1": 507, "symmetry": "A1", "area_percent_of_strongest": 19, "kinetic_energy_and_motion": "O 100%; bends AsO₄ groups"}, {"frequency_cm-1": 511, "symmetry": "B2", "area_percent_of_strongest": "<1", "kinetic_energy_and_motion": "O 73%, As 25%; bends AsO₄ groups"}, {"frequency_cm-1": 767, "symmetry": "E", "area_percent_of_strongest": 34, "kinetic_energy_and_motion": "O 81%, As 19%; stretches As–O antisymmetrically"}, {"frequency_cm-1": 803, "symmetry": "B2", "area_percent_of_strongest": 29, "kinetic_energy_and_motion": "O 82%, As 18%; stretches As–O antisymmetrically"}, {"frequency_cm-1": 834, "symmetry": "E", "area_percent_of_strongest": 17, "kinetic_energy_and_motion": "O 84%, As 16%; stretches As–O antisymmetrically"}, {"frequency_cm-1": 874, "symmetry": "A1", "area_percent_of_strongest": 6, "kinetic_energy_and_motion": "O 100%; stretches As–O symmetrically"}, {"frequency_cm-1": 896, "symmetry": "A1", "area_percent_of_strongest": 100, "kinetic_energy_and_motion": "O 100%; stretches As–O symmetrically"}, {"frequency_cm-1": 913, "symmetry": "B2", "area_percent_of_strongest": 3, "kinetic_energy_and_motion": "O 83%, As 16%; stretches As–O antisymmetrically"}], "optical_modes_by_where_symmetry_allows_them": {"Raman": "4A1 + 2B1", "Raman and infrared": "7B2 + 9E", "neither Raman nor infrared": "2A2"}, "mean_electronic_permittivity": 3.63}, "ground_state": {"method": "r²SCAN", "program": "dft", "energy_above_hull_meV_per_atom": 9, "magnetic_order": "none"}, "notes_on_the_results": {"notes": ["In the vibration at 896 cm⁻¹, with the largest move of an atom taken as 0.1 Å, the first-order changes of length include +0.06 to +0.10 Å for As–O (1.69 Å long), −0.06 to 0.00 Å for Zr–O (2.20 to 2.28 Å long, and changing most at 2.20) and −0.09 to 0.00 Å for Ca–O (2.28 to 2.43 Å long, and changing most at 2.28).", "For the three strongest lines, the sites with at least 15% of the kinetic energy are: O2 (72%) and O1 (28%) in the A1 line at 896 cm⁻¹; O1 (72%) and As1 (17%) in the E line at 767 cm⁻¹; O1 (83%) and O2 (17%) in the A1 line at 388 cm⁻¹. An element's sites are numbered in the structure's order.", "Polar modes are given at their transverse frequencies, with only the Raman area that is scattered within about 15 cm⁻¹ of those. Their longitudinal and oblique waves scatter at other frequencies, up to 955 cm⁻¹, and are left out of the lines, the total and the shares."]}, "run_times": {"this_property": ["r²SCAN DFPT Γ-point phonons, permittivity and Born charges with their ground state (12 atoms, 4×4×4 k-mesh, further k-points of its own for the field's response): 21 s on 16 vCPUs (AMD EPYC).", "r²SCAN DFPT Raman tensors and χ⁽²⁾ with their ground state (12 atoms, 3×3×3 k-mesh, 4×4×4 k-mesh for the density and further k-points of its own for the field's response): 30 s on 16 vCPUs (AMD EPYC).", "Together these used 14 vCPU-minutes."]}}